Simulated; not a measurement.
{"series": "Wet etching by H₂SO₅, as an oxidant, with 3 further water molecules: Si–Si bonds of a centre with OH in cages cut from silicon", "what_changes": "the site", "about": "These values are gathered from the members' own records, and the series may have further members that aren't given here. A pair of members is compared in the methods that have both. The methods disagree on it if two put it in opposite orders, each by more than any stated margin, and it's otherwise too close to tell if one is within that margin. Signs are counted likewise. A percentage is null where the mean size is within the margin. Agreement between methods doesn't show that they're right.", "quantities": [{"quantity": "the free-energy barrier at 25 °C, in kJ/mol, as the largest rise from the separate reactants, their complex or an intermediate", "methods_and_checks": ["Each cluster is a free molecule, whose name gives the bond that breaks after a dash, or as atoms 1 and 2 of its SMILES, and one step's rate isn't a film's etch rate. The functionals' values are def2-TZVPD single points by PySCF 2.15.1, in SMD water unless another continuum is named, on B3LYP-D4's structures, which a learned potential proposed, and with B3LYP-D4's vibrations. Any CCSD(T) is Psi4 1.11's DLPNO, with MP2's correction to the basis limit and ωB97M-V's solvation. The separate reactants are the cluster alone, and the etchant with its waters, each at 1 mol/L but for water, which is pure. Every method's barrier is along the path whose top is the lowest found by ωB97M-V, though it may start from a minimum beside that path, and every method's highest free energy is on that same path, which needn't be the lowest by the other methods. These calculations missed their check against measurements. ωB97M-V's barriers are 13 kJ/mol (17%) off on average for molecules in water, and order 49 of 53 clearly different pairs rightly, but its differences are about as far off as the measured ones are large. Against films' etch rates it's 27 kJ/mol (30%) off for Si, Ge and their compounds, and 44 (54%) too low for metals' oxides. It orders only 24 of 35 clear pairs of films rightly, and wrongly makes nitride faster than silica in dilute HF, and Ge slower than Si in H₂O₂.", "In our oxidations by peroxides, ωB97M-V is on average 14 kJ/mol (about 12% of the barrier) above CCSD(T) at 100 highest saddles whose O–O is over 1.7 Å, by up to 49, but on average level with it at 292 shorter ones. So a barrier with a long O–O is probably too high, and its choice between two mechanisms with unlike O–O lengths is unreliable.", "The products' complex is the lowest oxidised form that was found, which may lie further steps beyond the last saddle.", "The etchant's parts start together, and the cost of bringing them together from a dilute bath is left out."], "members": [{"member": "Si(OH)–Si at a corner of a ten-atom cage cut from silicon and capped with H, as on a (111) face", "note": "Oxidation in several steps. Its zero leaves out the coming together of HSO₅⁻ and H₃O⁺ from a dilute bath, whose free energy is +20 kJ/mol by ωB97M-V at 1 mol/L, from three waters round each.", "ωB97M-V": 95.7, "PBE0-D3(BJ)": 83.1, "r²SCAN-D4": 72.2, "LC-ωPBE-D3(BJ)": 107.7, "ωB97M-V in C-PCM": 99.2}, {"member": "Si(OH)₂–Si on an edge of a ten-atom cage cut from silicon and capped with H, as on a (100) face", "note": "Oxidation in several steps. Its zero leaves out the coming together of HSO₅⁻ and H₃O⁺ from a dilute bath, whose free energy is +20 kJ/mol by ωB97M-V at 1 mol/L, from three waters round each.", "ωB97M-V": 80.0, "PBE0-D3(BJ)": 71.7, "r²SCAN-D4": 62.8, "LC-ωPBE-D3(BJ)": 95.6, "ωB97M-V in C-PCM": 86.5}], "agreement": {"margin": 4.0, "all methods": {"on_each_member's_sign": {"agree": 2, "disagree": 0}, "on_each_pair's_order": {"agree": 1, "disagree": 0}}, "PBE0-D3(BJ) against ωB97M-V": {"on_each_member's_sign": {"agree": 2, "disagree": 0}, "on_each_pair's_order": {"agree": 1, "disagree": 0}, "mean_difference": -10.5, "mean_absolute_difference_as_percent_of_the_mean_size": 11.9, "mean_absolute_difference_in_changes_between_members_as_percent_of_their_mean_size": 27.4}, "r²SCAN-D4 against ωB97M-V": {"on_each_member's_sign": {"agree": 2, "disagree": 0}, "on_each_pair's_order": {"agree": 1, "disagree": 0}, "mean_difference": -20.4, "mean_absolute_difference_as_percent_of_the_mean_size": 23.2, "mean_absolute_difference_in_changes_between_members_as_percent_of_their_mean_size": 40.1}, "LC-ωPBE-D3(BJ) against ωB97M-V": {"on_each_member's_sign": {"agree": 2, "disagree": 0}, "on_each_pair's_order": {"agree": 1, "disagree": 0}, "mean_difference": 13.8, "mean_absolute_difference_as_percent_of_the_mean_size": 15.7, "mean_absolute_difference_in_changes_between_members_as_percent_of_their_mean_size": 22.9}, "ωB97M-V in C-PCM against ωB97M-V": {"on_each_member's_sign": {"agree": 2, "disagree": 0}, "on_each_pair's_order": {"agree": 1, "disagree": 0}, "mean_difference": 5.0, "mean_absolute_difference_as_percent_of_the_mean_size": 5.7, "mean_absolute_difference_in_changes_between_members_as_percent_of_their_mean_size": 19.1}}}, {"quantity": "the path's highest free energy above the separate reactants at 25 °C, in kJ/mol", "methods_and_checks": ["Each cluster is a free molecule, whose name gives the bond that breaks after a dash, or as atoms 1 and 2 of its SMILES, and one step's rate isn't a film's etch rate. The functionals' values are def2-TZVPD single points by PySCF 2.15.1, in SMD water unless another continuum is named, on B3LYP-D4's structures, which a learned potential proposed, and with B3LYP-D4's vibrations. Any CCSD(T) is Psi4 1.11's DLPNO, with MP2's correction to the basis limit and ωB97M-V's solvation. The separate reactants are the cluster alone, and the etchant with its waters, each at 1 mol/L but for water, which is pure. Every method's barrier is along the path whose top is the lowest found by ωB97M-V, though it may start from a minimum beside that path, and every method's highest free energy is on that same path, which needn't be the lowest by the other methods. These calculations missed their check against measurements. ωB97M-V's barriers are 13 kJ/mol (17%) off on average for molecules in water, and order 49 of 53 clearly different pairs rightly, but its differences are about as far off as the measured ones are large. Against films' etch rates it's 27 kJ/mol (30%) off for Si, Ge and their compounds, and 44 (54%) too low for metals' oxides. It orders only 24 of 35 clear pairs of films rightly, and wrongly makes nitride faster than silica in dilute HF, and Ge slower than Si in H₂O₂.", "In our oxidations by peroxides, ωB97M-V is on average 14 kJ/mol (about 12% of the barrier) above CCSD(T) at 100 highest saddles whose O–O is over 1.7 Å, by up to 49, but on average level with it at 292 shorter ones. So a barrier with a long O–O is probably too high, and its choice between two mechanisms with unlike O–O lengths is unreliable.", "The products' complex is the lowest oxidised form that was found, which may lie further steps beyond the last saddle.", "The etchant's parts start together, and the cost of bringing them together from a dilute bath is left out."], "members": [{"member": "Si(OH)–Si at a corner of a ten-atom cage cut from silicon and capped with H, as on a (111) face", "ωB97M-V": 95.7, "PBE0-D3(BJ)": 83.1, "r²SCAN-D4": 72.2, "LC-ωPBE-D3(BJ)": 107.7, "ωB97M-V in C-PCM": 99.2}, {"member": "Si(OH)₂–Si on an edge of a ten-atom cage cut from silicon and capped with H, as on a (100) face", "ωB97M-V": 80.0, "PBE0-D3(BJ)": 71.7, "r²SCAN-D4": 62.8, "LC-ωPBE-D3(BJ)": 95.6, "ωB97M-V in C-PCM": 86.5}], "agreement": {"margin": 4.0, "all methods": {"on_each_member's_sign": {"agree": 2, "disagree": 0}, "on_each_pair's_order": {"agree": 1, "disagree": 0}}, "PBE0-D3(BJ) against ωB97M-V": {"on_each_member's_sign": {"agree": 2, "disagree": 0}, "on_each_pair's_order": {"agree": 1, "disagree": 0}, "mean_difference": -10.5, "mean_absolute_difference_as_percent_of_the_mean_size": 11.9, "mean_absolute_difference_in_changes_between_members_as_percent_of_their_mean_size": 27.4}, "r²SCAN-D4 against ωB97M-V": {"on_each_member's_sign": {"agree": 2, "disagree": 0}, "on_each_pair's_order": {"agree": 1, "disagree": 0}, "mean_difference": -20.4, "mean_absolute_difference_as_percent_of_the_mean_size": 23.2, "mean_absolute_difference_in_changes_between_members_as_percent_of_their_mean_size": 40.1}, "LC-ωPBE-D3(BJ) against ωB97M-V": {"on_each_member's_sign": {"agree": 2, "disagree": 0}, "on_each_pair's_order": {"agree": 1, "disagree": 0}, "mean_difference": 13.8, "mean_absolute_difference_as_percent_of_the_mean_size": 15.7, "mean_absolute_difference_in_changes_between_members_as_percent_of_their_mean_size": 22.9}, "ωB97M-V in C-PCM against ωB97M-V": {"on_each_member's_sign": {"agree": 2, "disagree": 0}, "on_each_pair's_order": {"agree": 1, "disagree": 0}, "mean_difference": 5.0, "mean_absolute_difference_as_percent_of_the_mean_size": 5.7, "mean_absolute_difference_in_changes_between_members_as_percent_of_their_mean_size": 19.1}}}, {"quantity": "the free energy of the whole reaction with the neutral reagent, between separate molecules with no explicit water at 25 °C, in kJ/mol", "methods_and_checks": ["Each cluster is a free molecule, whose name gives the bond that breaks after a dash, or as atoms 1 and 2 of its SMILES, and one step's rate isn't a film's etch rate. The functionals' values are def2-TZVPD single points by PySCF 2.15.1, in SMD water unless another continuum is named, on B3LYP-D4's structures, which a learned potential proposed, and with B3LYP-D4's vibrations. Any CCSD(T) is Psi4 1.11's DLPNO, with MP2's correction to the basis limit and ωB97M-V's solvation. The separate reactants are the cluster alone, and the etchant with its waters, each at 1 mol/L but for water, which is pure.", "Against eight measured equilibria, ωB97M-V's net reactions are 28 kJ/mol (109%) too favourable for the four in which HF replaces a borate's OH, and 6 (47%) off on average for the rest."], "members": [{"member": "Si(OH)–Si at a corner of a ten-atom cage cut from silicon and capped with H, as on a (111) face", "ωB97M-V": -521.4, "PBE0-D3(BJ)": -494.6, "r²SCAN-D4": -502.3, "LC-ωPBE-D3(BJ)": -513.8, "CCSD(T)": -524.6, "ωB97M-V in C-PCM": -522.8}, {"member": "Si(OH)₂–Si on an edge of a ten-atom cage cut from silicon and capped with H, as on a (100) face", "ωB97M-V": -537.4, "PBE0-D3(BJ)": -513.3, "r²SCAN-D4": -522.3, "LC-ωPBE-D3(BJ)": -530.0, "CCSD(T)": -542.3, "ωB97M-V in C-PCM": -538.1}], "agreement": {"margin": 4.0, "all methods": {"on_each_member's_sign": {"agree": 2, "disagree": 0}, "on_each_pair's_order": {"agree": 1, "disagree": 0}}, "PBE0-D3(BJ) against ωB97M-V": {"on_each_member's_sign": {"agree": 2, "disagree": 0}, "on_each_pair's_order": {"agree": 1, "disagree": 0}, "mean_difference": 25.4, "mean_absolute_difference_as_percent_of_the_mean_size": 4.8, "mean_absolute_difference_in_changes_between_members_as_percent_of_their_mean_size": 16.9}, "r²SCAN-D4 against ωB97M-V": {"on_each_member's_sign": {"agree": 2, "disagree": 0}, "on_each_pair's_order": {"agree": 1, "disagree": 0}, "mean_difference": 17.1, "mean_absolute_difference_as_percent_of_the_mean_size": 3.2, "mean_absolute_difference_in_changes_between_members_as_percent_of_their_mean_size": 25.0}, "LC-ωPBE-D3(BJ) against ωB97M-V": {"on_each_member's_sign": {"agree": 2, "disagree": 0}, "on_each_pair's_order": {"agree": 1, "disagree": 0}, "mean_difference": 7.5, "mean_absolute_difference_as_percent_of_the_mean_size": 1.4, "mean_absolute_difference_in_changes_between_members_as_percent_of_their_mean_size": 1.3}, "CCSD(T) against ωB97M-V": {"on_each_member's_sign": {"agree": 2, "disagree": 0}, "on_each_pair's_order": {"agree": 1, "disagree": 0}, "mean_difference": -4.05, "mean_absolute_difference_as_percent_of_the_mean_size": 0.8, "mean_absolute_difference_in_changes_between_members_as_percent_of_their_mean_size": 10.6}, "ωB97M-V in C-PCM against ωB97M-V": {"on_each_member's_sign": {"agree": 2, "disagree": 0}, "on_each_pair's_order": {"agree": 1, "disagree": 0}, "mean_difference": -1.05, "mean_absolute_difference_as_percent_of_the_mean_size": 0.2, "mean_absolute_difference_in_changes_between_members_as_percent_of_their_mean_size": 4.4}}}]}